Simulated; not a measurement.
{"formula": "FeCuSb2", "space_group": "P-3m1", "property": "Mössbauer parameters", "of": {"nucleus": "121Sb"}, "method": {"name": "r²SCAN", "program": "dft", "known_error": "In our tests its isomer shifts missed 16 measured ones by 0.5 mm/s on average, and its quadrupole couplings missed 83 measured ones of various elements, three of them Sb's, by 10% in the median."}, "notes": ["The parameters are for atoms at rest. Velocities are for the γ ray of 37.13 keV. The coupling is eQVzz, for the ground level's tabulated quadrupole moment Q of −543 mb (Stone, IAEA, INDC(NDS)-0833, 2021).", "The hyperfine field rests on the calculated magnetic order, leaves out its orbital and dipolar parts, and isn't given as a value. At Sb in Pd₂MnSb it was 15% too large (Phys. Rev. C 13, OSTI 7362589).", "The isomer shift is against InSb, from the density at the nucleus by a straight line that is fitted to the measured shifts of 16 sites. In our tests that line put InSb itself at +0.47 mm/s, and not at zero. How well it ranks similar crystals hasn't been tested.", "Spin–orbit coupling is left out, which can move the gradients at and beside Sb. In our tests it moved some heavy elements' by next to nothing, and Bi's in Bi₂Se₃ by over half.", "The gradients are those of the magnetic state, whose order, uneven filling of the orbitals or slight distortion can give a site a gradient or an asymmetry that the structure's symmetry forbids.", "The remaining notes are on the crystal's structure and ground state.", "r²SCAN puts the magnetic metals Cr, Fe and Co too low in energy beside many of their compounds, so one that has been made can seem unstable, most of all where that element is among its competing phases.", "r²SCAN can give a metal moments that are too large, or that the real one lacks, and can choose the wrong order."], "caution": "The crystal's structure or ground state is in some doubt; see the notes after the results.", "values": {"sites": {"Sb": {"isomer_shift_mm_per_s": -0.52, "quadrupole_coupling_mm_per_s": -4.61, "Vzz_1e21_V_per_m2": 10.5, "asymmetry": 0.26, "Vzz_axis": "along c", "contact_hyperfine_field_T": null}}}, "structure": {"cell": {"a": 4.151, "c": 5.18}, "sites": [["Fe", "1a", 0, 0, 0], ["Cu", "1b", 0, 0, 0.5], ["Sb", "2d", "1/3", "2/3", 0.2342]], "relaxed_in": "r²SCAN", "starting_structure": "a calculated one from the Alexandria database"}, "ground_state": {"method": "r²SCAN", "program": "dft", "energy_above_hull_meV_per_atom": 90, "magnetic_order": "antiferromagnetic"}, "notes_on_the_results": {"notes": ["At Sb the calculation gives a contact hyperfine field of size 4.6 T.", "By Löwdin's projections, Sb's valence shell holds 1.77 s and 3.62 p electrons, of which the p orbital along the axis of Vzz holds 1.13 electrons, and the two across it 1.24 each on average. These counts move charge from anions to cations, so they compare only between sites with like neighbours, and to about 0.03 electron. In our tests an imbalance of under 0.2 electron followed the gradient poorly. In a few test crystals an s electron was worth about −19 mm/s of shift, and a p electron +1.", "The remaining notes are on the crystal's structure and ground state.", "In its magnetic order, a distortion strains the crystal by up to 0.7% and shifts atoms by up to 0.02 Å, which is averaged out in the structure that is given."]}, "run_times": {"this_property": ["r²SCAN single point with electric field gradients, 2 runs (8 atoms, spin-polarised): 49 s (1,215 k-points) and 89 s (2,560 k-points) on 16 vCPUs (AMD EPYC).", "r²SCAN single point (8 atoms, 576 k-points, spin-polarised): 33 s on 16 vCPUs (AMD EPYC).", "Together these used 46 vCPU-minutes."]}}